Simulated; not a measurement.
{"formula": "La2NiIrO6", "space_group": "P-1", "property": "electric field gradients and quadrupole couplings", "method": {"name": "r²SCAN+U (U = 2.4 eV on Ni)", "program": "our DFT code", "known_error": "These runs use our DFT code's usual PAW data, as the ground state did."}, "notes": ["The gradients are for atoms at rest. Vzz is the tensor's principal value of largest size. A coupling is the size of eQVzz/h, for the isotope's tabulated quadrupole moment Q (Stone, IAEA, INDC(NDS)-0833, 2021). A site's number counts its element's sites in the structure's order.", "Spin–orbit coupling is left out, which can move the gradients at and beside Ir. In our tests it moved some heavy elements' by next to nothing, and Bi's in Bi₂Se₃ by over half.", "The gradients are those of the magnetic state, whose order, uneven filling of the orbitals or slight distortion can give a site a gradient or an asymmetry that the structure's symmetry forbids. Where it makes a site's atoms differ, the largest is given. An NQR line leaves out the hyperfine field of that order, which would split it.", "The gradient at Ir depends on how its open d shell is filled, which spin–orbit coupling, left out here, can change. In our tests on four salts of Fe with nearly degenerate d orbitals, the splittings were mostly 1.6 to 3 times too large.", "The remaining notes are on the crystal's structure and ground state.", "The magnetic orders were compared without spin–orbit coupling, which is strong on Ir, and can change which is lowest.", "r²SCAN+U can choose the wrong magnetic order, or give one to a crystal that really has none."], "caution": "The crystal's structure or ground state is in some doubt; see the notes after the results.", "values": {"sites": {"La": {"Vzz_1e21_V_per_m2": 11.9, "asymmetry": 0.74, "isotope": "139La", "quadrupole_coupling_size_MHz": 59.3, "highest_NQR_line_MHz": 12.0}, "Ni": {"Vzz_1e21_V_per_m2": -1.58, "asymmetry": 0.24, "isotope": "61Ni", "quadrupole_coupling_size_MHz": 6.2, "highest_NQR_line_MHz": 3.13}, "Ir": {"Vzz_1e21_V_per_m2": -30.4, "asymmetry": 0.26, "Vzz_axis": "at 85° to its shortest bond (to O)", "isotope": "191Ir", "quadrupole_coupling_size_MHz": 600, "highest_NQR_line_MHz": 303}, "O1": {"Vzz_1e21_V_per_m2": 8.32, "asymmetry": 0.49, "isotope": "17O", "quadrupole_coupling_size_MHz": 5.15, "highest_NQR_line_MHz": 1.48}, "O2": {"Vzz_1e21_V_per_m2": 9.75, "asymmetry": 0.12, "isotope": "17O", "quadrupole_coupling_size_MHz": 6.04, "highest_NQR_line_MHz": 1.81}, "O3": {"Vzz_1e21_V_per_m2": 8.09, "asymmetry": 0.39, "isotope": "17O", "quadrupole_coupling_size_MHz": 5.01, "highest_NQR_line_MHz": 1.46}}}, "structure": {"cell": {"a": 5.47, "b": 5.478, "c": 5.532, "alpha": 61.57, "beta": 62.68, "gamma": 62.8}, "sites": [["La", "2i", 0.252, 0.2523, 0.2444], ["Ni", "1a", 0, 0, 0], ["Ir", "1h", 0.5, 0.5, 0.5], ["O", "2i", 0.1743, 0.3328, 0.7679], ["O", "2i", 0.2476, 0.8353, 0.6638], ["O", "2i", 0.3276, 0.7272, 0.1787]], "relaxed_in": "r²SCAN+U (U = 2.4 eV on Ni)", "starting_structure": "a calculated one from the Alexandria database"}, "ground_state": {"method": "r²SCAN+U", "program": "our DFT code", "energy_above_hull_meV_per_atom": 11, "magnetic_order": "antiferromagnetic"}, "notes_on_the_results": {"notes": ["By Löwdin's projections in our DFT code, Ir's d orbitals hold 7.04 electrons, and dxy + dx²−y² − (dxz + dyz)/2 − dz² is −0.56, with z along the axis of Vzz. These counts move charge from anions to cations, so they compare only between sites with like neighbours, and to about 0.03 electron. A positive imbalance makes Vzz more positive, but uneven p orbitals, which aren't counted, often outweigh it.", "The gradient at Ir is less sure than the known error says.", "The gradient at Ni is less sure than the known error says. In our repeats of gradients over 0.3 × 10²¹ V/m² that passed our other checks, our DFT code's and VASP's sizes differed by over a quarter at 17 of 48 sites of Ni, against 4% of the sites of most other elements.", "The remaining notes are on the crystal's structure and ground state.", "The crystal's relaxation began in space group R-3 with 10 atoms in the primitive cell, and didn't keep that symmetry.", "The crystal lies 11 meV per atom above another structure of this formula, one from the Materials Project in space group P2_1/c.", "The electrons with a U may settle in several states, and this is the lowest that a search found in this cell.", "The crystal has moments on Ir, which has no U, and in our tests on such compounds so narrow a gap in r²SCAN+U was typically a seventh of HSE06's.", "We don't give the band gap with spin–orbit coupling, which is in doubt."]}, "run_times": {"this_property": ["Our DFT code, r²SCAN+U single point with electric field gradients (20 atoms, 200 k-points, spin-polarised): 2.2 min on 16 vCPUs (Intel Xeon).", "Our DFT code, r²SCAN+U single point (20 atoms, 200 k-points, spin-polarised): 2.4 min on 16 vCPUs (Intel Xeon).", "Together these used 73 vCPU-minutes."]}}